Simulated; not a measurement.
{"formula": "GeS2", "space_group": "Fdd2", "property": "point defect", "of": {"defect": "interstitial Ge"}, "method": {"name": "r²SCAN+rVV10 supercell at one k-point, searched from several starting structures in PBEsol, corrected for its size, and set against HSE06's band edges", "program": "VASP 6.6.1, with our DFT code for the band edges and the permittivity, and pydefect 0.10.1 for the correction"}, "notes": ["Charges from +4 to 0 were calculated, in a supercell of 54 atoms whose images lie 11.8 Å apart. There, at one mean-value k-point, away from Γ, VASP relaxed 21 defect structures with PBEsol, and then, with r²SCAN+rVV10, the best at each charge that the defect held. A relaxation stops, often at its first step in the second functional, once it is predicted to gain under 4 meV more in the first or 8 meV in the second, and that gain is counted. One that runs out of steps may have up to 50 meV left. The size correction (after Kumagai and Oba) uses a static permittivity of 5.3 to 8.5 by axis.", "Each charge's spin was chosen at a k-point that splits degenerate levels, and in PBEsol unless another came close there, so a higher one may be the true one. Only its likeliest places were calculated, so a lower one may have been missed. Only the nearest neighbours are listed, so longer bonds may be left out.", "The remaining notes are on the crystal's structure and ground state.", "The gap in r²SCAN+rVV10 is typically 20 to 30% too narrow, by our tests."], "caution": "Some of these results are doubtful; see the notes after them.", "values": {"stable_charges": null, "transition_levels": null, "formation_energy_with_fermi_level_at_valence_band_top_eV": null, "formation_energy_with_fermi_level_in_mid_gap_eV": null}, "structure": {"cell": {"a": 11.762, "b": 22.524, "c": 6.885}, "sites": [["Ge", "8a", 0, 0, 0], ["Ge", "16b", 0.1243, 0.1124, 0.2664], ["S", "16b", 0.0497, 0.4258, 0.3032], ["S", "16b", 0.0595, 0.3716, 0.8175], ["S", "16b", 0.0908, 0.2712, 0.4115]], "relaxed_in": "r²SCAN+rVV10", "starting_structure": "a calculated one from the Materials Project"}, "ground_state": {"method": "r²SCAN+rVV10", "program": "our DFT code", "energy_above_hull_meV_per_atom": 6, "magnetic_order": "none"}, "notes_on_the_results": {"notes": ["The band edges are HSE06's, by our DFT code, 3.5 eV apart. Aligned by the mean electrostatic potential, HSE06's valence-band top lies 0.46 eV below r²SCAN+rVV10's, and its conduction-band bottom 0.31 eV above r²SCAN+rVV10's, whose gap is 2.75 eV with the supercell's settings. Unless it is said below, a deep level stays put while those edges move, so its depth changes by that edge's shift.", "The defect's levels aren't settled, since at a charge of +4 the whole cell rearranged. Started from the same rearrangement, the perfect supercell gains nothing that matters in PBEsol, so the rearrangement is the defect's own, and reaches too far for this cell.", "The study goes on without counting those runs of the defect, so none of the numbers below is settled. That leaves no calculated state at a charge of +4, though one there may be stable. It may lie far lower, so any formation energy below may be far too high, and any charge beyond those that were calculated is a guess. As the Fermi level rises through the gap, the defect's charge goes from +2 to +1, then 0. (+2/+1) lies 1.72 eV above the valence-band top and 1.80 eV below the conduction-band bottom. (+1/0) lies 1.95 eV above the valence-band top and 1.58 eV below the conduction-band bottom.", "At a charge of +2, it has 4 S at 2.62 to 2.91 Å, and one S atom has moved 0.8 Å towards it. At a charge of +1, with one unpaired electron and 57% of the atoms' spin on one Ge and one S, it has 4 S at 2.39 to 2.83 Å. At a charge of 0, it has 4 S at 2.30 to 2.75 Å, and 2 S atoms have moved 0.7 to 0.9 Å towards it.", "Formation energy, not settled: 1.51 eV with the Fermi level in mid-gap (−1.98 eV at the valence-band top and 1.69 eV at the conduction-band bottom), under the conditions of growth that favour the defect most, with a chemical potential, counted from the element at 0 K, of 0.00 eV for Ge, in equilibrium with elemental Ge. Under the conditions that favour it least, it costs 1.18 eV more. Where the energy is below zero, the defect would form until it had moved the Fermi level.", "At a charge of +2 the defect can capture an electron from the conduction-band bottom, which frees 1.80 eV. Its luminescence isn't settled, since its levels aren't, so these numbers are only for information. The atoms then move, by 9.3 amu^½ Å in mass-weighted distance, and give 0.64 eV to phonons, so the emission peaks at 1.16 eV. Of that relaxation, 0.12 eV is the correction for the cell's size, mostly for the ions' polarisation beyond it. The motion and its forces are only those within the cell. By the forces that set off that motion, the phonons' mean energy is 12 meV, and so the Huang–Rhys factor is 54. That makes the band 0.21 eV wide at half its height in the cold, and 0.43 eV at 300 K. The two states' parabolas cross 0.53 eV up, which is the classical barrier to capture without light. Any error in HSE06's gap passes into these energies.", "At a charge of +4, +2, +1 and 0 at least one starting structure didn't settle, or rearranged the whole cell, and is left out. No run was made at a negative charge, since the search stops where PBEsol shows no level of the defect's own for more electrons, so such a state isn't ruled out.", "These further numbers aren't settled. A state at a charge of +4 isn't counted, since the whole cell rearranged. If it is counted, then by r²SCAN+rVV10's own states, at +4, +2, +1 and 0, the uncounted state at a charge of +4 misses being stable by 2.05 eV.", "The remaining notes are on the crystal's structure and ground state.", "The crystal's relaxation began in space group Pc with 36 atoms in the primitive cell, and ended within 0.03 Å of the higher symmetry of space group Fdd2.", "The crystal lies 6 meV per atom above another structure of this formula, a measured one (COD 1528803) in space group I-42d."], "on_the_method": {"known_error": "This sort of defect wasn't checked systematically, but donors' levels deeper than 0.1 eV were 0.4 eV from measured ones on average, and anion vacancies' 0.6 eV; formation energies were 0.5 eV off for Schottky and Frenkel pairs, nearly all in halides, and a like calculation of neutral oxygen vacancies was 0.8 eV off."}}, "run_times": {"this_property": ["Our DFT code, r²SCAN single point, 2 runs (18 atoms): 14 s (20 k-points) and 30 s (96 k-points) on 4 vCPUs (AMD EPYC).", "Our DFT code, r²SCAN single point with band energies, 2 runs (18 atoms, 20 k-points): 13 s (bands at 37 k-points) and 17 s (bands at 55 k-points) on 16 vCPUs (AMD EPYC).", "Our DFT code, r²SCAN single point with band energies (18 atoms, 20 k-points, bands at 20 k-points): 24 s on 4 vCPUs (AMD EPYC).", "Our DFT code, HSE06 single point with band energies (18 atoms, 20 k-points, bands at 6 k-points): 32 min on 16 vCPUs (AMD EPYC).", "Our DFT code, r²SCAN single point with band energies (18 atoms, 63 k-points, bands at 4 k-points): 20 s on 4 vCPUs (AMD EPYC).", "Our DFT code, r²SCAN DFPT Γ-point phonons, permittivity and Born charges with their ground state (18 atoms, 32 k-points, further k-points of its own for the field's response): 71 s on 16 vCPUs (AMD EPYC).", "pydefect, finite-size charge corrections, 20 runs: 2 to 3 s each on 4 vCPUs (Intel Xeon), summing to 41 s.", "Its runs, timed or not, include those on the perfect crystal, and any on an element, but not those behind its hull of competing phases."]}}